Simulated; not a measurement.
{"material": "P4/nmm LaOF(001) on P6₃/mmc Ru(10-10)", "what": "A dielectric film's permittivity, and the inverse capacitance of its ideal interface, calculated in r²SCAN+rVV10", "check_against_measurements": "The interface capacitance from this method failed its check against measurements, so it is only an ideal, abrupt interface's and shouldn't be taken for a real device's. On six measured capacitors it did worse than guessing, being about 60 m²/F too low for two of amorphous Al₂O₃, for which sapphire stood in, and from 7 too low to 9 too high for the others. The permittivities were far better than guessing, but also missed the bars that were set beforehand: the static one through a few crystals with soft modes, and the electronic one narrowly.", "cell": {"method": "Both lattices are from r²SCAN+rVV10 in VASP, and the electrode is strained to fit the film. This is the pair's smallest fit, whose faces needn't be those that would grow. The learned potential PET-MAD, with D3's dispersion, relaxed 32 placings and chose the endings and how the two lie. r²SCAN+rVV10 in our DFT code then relaxed the stack to 0.01 eV/Å, within any symmetry that it nearly had, and with the electrode's last 3 Å held where that potential left it. The DFT runs have no spin. It wasn't searched for unstable modes, and nothing tests whether the two would react.", "film": {"bulk_lattice_lengths_A": [4.059, 4.059, 5.797], "atoms": 48, "thickness_between_outer_atoms_A": 22.1, "plane_at_the_interface_before_relaxing": "2 F"}, "electrode": {"bulk_lattice_lengths_A": [2.699, 2.699, 4.267], "atoms": 30, "thickness_between_outer_atoms_A": 10.2, "plane_at_the_interface_before_relaxing": "3 Ru", "strain_in_the_plane": "+0.2% and −4.9%"}, "shortest_distance_across": "2.09 Å, from the electrode's Ru to the film's F"}, "definitions": "The permittivity is along the film's normal. For a film of thickness t, 1/C per area is t/(ε ε₀) plus this one interface's inverse capacitance, and a capacitor's other interface adds its own. t counts from where the film would begin if all its atoms had the density of its middle, and each Å by which that plane is moved into the film adds 11.29/ε m²/F. A negative value only means that the film acts thinner than t. The added oxide thickness is the same quantity in Å of SiO₂. The electrode's imperfect screening is included. A small part of that, the Fermi level's rise within its bands, was worked out from its levels outside the program. Here t counts from 1.30 Å above the electrode's highest atom. Our DFT code's own output counts t from the input's dielectric_boundary, midway between the two sides, and lacks that small part, so it prints another value.", "with_relaxed_ions": {"method": "r²SCAN+rVV10, on 7×3 k-points with 0.15 eV of Gaussian smearing. A charged sheet over the film draws in 3×10¹² electrons per cm², and the values come from a straight line through the potential's change in the film. The ions relax in its field, at 0 K, with the film free along its normal and in shear but clamped in its plane. Constant forces cancel those that the first relaxation left.", "program": "Our DFT code (PAW, 500 eV)", "known_error": "The permittivity was a median of 4% from measurements at room temperature, on 39 crystals, but four of the five measured above 30 came out 18 to 110% too high. The inverse capacitance failed its check, and in trials on about 40 stacks a thicker film, a tighter relaxation or an electrode's finer k-mesh moved it by up to 0.8 m²/F, but for one that then fell into another structure.", "warnings": ["Some of these results are doubtful; see the notes after them."], "errors_from_the_lines_bend_and_any_leak_alone": {"permittivity": 0.5, "inverse_capacitance_m2_per_F": 0.6}, "static_permittivity": 10.8, "inverse_interface_capacitance_m2_per_F": 0.2, "added_oxide_thickness_A": 0.1, "notes_on_the_results": {"warnings": ["The gate stack's results may be inaccurate because the permittivity varies by 4.9% near the middle of the film. Use a thicker film of one material."]}}, "with_frozen_ions": {"method": "r²SCAN+rVV10, on 7×3 k-points with 0.15 eV of Gaussian smearing. A charged sheet over the film draws in 3×10¹² electrons per cm², and the values come from a straight line through the potential's change in the film. The ions are frozen.", "program": "Our DFT code (PAW, 500 eV)", "known_error": "The permittivity was 5% too high on average, against 36 measured crystals. This inverse capacitance wasn't compared with measurements. A k-mesh twice as fine moved it by up to 0.3 m²/F on ten electrodes. VASP repeated it within 0.5 on five of the six stacks that had a value in both codes.", "warnings": ["Some of these results are doubtful; see the notes after them."], "errors_from_the_lines_bend_and_any_leak_alone": {"permittivity": 0.05, "inverse_capacitance_m2_per_F": 0.8}, "electronic_permittivity": 3.15, "inverse_interface_capacitance_m2_per_F": -1.0, "added_oxide_thickness_A": -0.3, "notes_on_the_results": {"warnings": ["The gate stack's results may be inaccurate because the permittivity varies by 1.7% near the middle of the film. Use a thicker film of one material."]}}, "bulk_crystal": {"method": "The dielectric response of the film's bulk crystal in r²SCAN+rVV10, along the film's normal, at 0 K and in a fixed cell", "program": "our DFT code", "known_error": "Against measurements, the electronic value was 5% too high on average (41 crystals). The static one was a median of 5% off (43), but up to 60% too high where a mode is soft, and over three times too high in rutile.", "pressure_at_this_lattice_GPa": 0.3, "static_permittivity": 10.7, "electronic_permittivity": 3.15}, "structure": {"about": "As relaxed above. The first 48 atoms are the film's.", "cell_in_the_plane_A": [[4.059, 0.0], [0.0, 8.117]], "symbols": "F La O O La F F La O O La F F La O O La F F La O O La F F La O O La F F La O O La F F La O O La F F La O O La F Ru Ru Ru Ru Ru Ru Ru Ru Ru Ru Ru Ru Ru Ru Ru Ru Ru Ru Ru Ru Ru Ru Ru Ru Ru Ru Ru Ru Ru Ru", "positions_A": "0.00 8.12 40.43; 4.06 2.03 39.09; 4.06 0.00 37.68; 2.03 2.03 37.96; 2.03 8.12 36.55; 0.00 0.00 34.84; 2.03 2.03 34.96; 0.00 2.03 33.26; 0.00 0.00 31.98; 2.03 2.03 32.02; 2.03 0.00 30.74; 0.00 0.00 29.09; 2.03 2.03 29.10; 0.00 2.03 27.45; 0.00 0.00 26.21; 2.03 2.03 26.19; 2.03 0.00 24.94; 0.00 0.00 23.34; 2.03 2.04 23.27; 4.06 2.04 21.64; 4.06 0.00 20.56; 2.03 2.06 20.36; 2.03 0.00 19.17; 0.00 1.46 18.29; 0.00 4.06 40.43; 4.06 6.09 39.09; 4.06 4.06 37.68; 2.03 6.09 37.96; 2.03 4.06 36.55; 0.00 4.06 34.84; 2.03 6.09 34.96; 0.00 6.09 33.26; 0.00 4.06 31.98; 2.03 6.09 32.02; 2.03 4.06 30.74; 0.00 4.06 29.09; 2.03 6.09 29.10; 0.00 6.09 27.45; 0.00 4.06 26.18; 2.03 6.09 26.19; 2.03 4.06 24.93; 0.00 4.06 23.27; 2.03 6.09 23.27; 4.06 6.09 21.64; 4.06 4.06 20.28; 2.03 6.06 20.36; 2.03 4.06 19.13; 0.00 6.67 18.29; 2.03 5.41 6.00; 4.06 4.06 6.73; 2.03 4.06 8.27; 4.06 2.71 9.08; 2.03 5.42 10.67; 4.06 4.06 11.44; 2.03 4.06 13.05; 4.06 2.70 13.84; 2.03 5.41 15.39; 4.06 4.06 16.12; 2.03 0.00 6.00; 4.06 6.77 6.73; 2.03 6.77 8.27; 4.06 5.42 9.08; 2.03 0.00 10.66; 4.06 6.76 11.47; 2.03 6.78 13.06; 4.06 5.42 13.84; 2.03 0.00 15.41; 4.06 6.73 16.20; 2.03 2.71 6.00; 4.06 1.36 6.73; 2.03 1.36 8.27; 4.06 0.00 9.07; 2.03 2.71 10.67; 4.06 1.36 11.47; 2.03 1.35 13.06; 4.06 0.00 13.87; 2.03 2.72 15.39; 4.06 1.39 16.20"}, "run_times": ["structure search with the learned potential PET-MAD and D3 (78 atoms): 109 s on 16 vCPUs (AMD EPYC).", "r²SCAN+rVV10 relaxation of the stack in our DFT code (78 atoms): 144 s on 16 vCPUs (AMD EPYC).", "r²SCAN+rVV10 gating of the stack with frozen ions in our DFT code (78 atoms): 269 s on 16 vCPUs (AMD EPYC).", "r²SCAN+rVV10 gating of the stack with relaxed ions in our DFT code (78 atoms): 946 s on 16 vCPUs (AMD EPYC).", "r²SCAN+rVV10 dielectric response of the bulk crystal in our DFT code (6 atoms): 29 s on 16 vCPUs (AMD EPYC)."]}